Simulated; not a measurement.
{"formula": "Sc6MgAl2", "space_group": "P4_2/mnm", "property": "orbital make-up of the electronic states", "method": {"name": "r²SCAN, with Löwdin's projections of the states", "program": "our DFT code", "known_error": "In our tests on 61 crystals, our DFT code and VASP agreed within 0.05 eV on a centre and 1 point on a share nine times in ten, but another choice of orbitals often changes a share by 10 to 60% of itself, and typically moves a centre by 0.1 eV, or by 0.3 for an early metal's d and 0.7 for a metal's p."}, "notes": ["Our DFT code projects the states on free atoms' orbitals, made orthogonal by Löwdin's method, and our own script averages over energy, so counts and shares are approximate.", "A shell's centre is the mean energy of the middle 80% of its filled states, over all its element's atoms, and its marks are the means around their 10% and 90% points. Its count includes its share of the bonds, so a formally empty shell has one too.", "Energies are from the Fermi level, and states are counted down to −17 eV. A shell may have gaps between its marks, so its centre is a mean and needn't be a level. Weight in a distant band can pull a mark far out, and the centre too.", "Densities of states are of both spins, and are converged to about 5%, except beside narrow peaks and in dips. Those at the Fermi level are averaged over about 0.1 eV, so beside a steep edge they take in its tail.", "The rest of the states lies in shells that aren't named, such as most elements' outer s, or in no orbital, as between the atoms. Most metals' empty p shells aren't projected on, so their neighbours' counts and shares take in part of that weight.", "The d shell of Sc is wide enough to take in part of the neighbours' states, so its weight in the filled states and at the Fermi level can be too high."], "caution": "The crystal's structure or ground state is in some doubt; see the notes after the results.", "structure": {"cell": {"a": 9.334, "c": 4.544}, "sites": [["Sc", "4f", 0.3482, 0.3482, 0], ["Sc", "8i", 0.0026, 0.3261, 0], ["Mg", "2a", 0, 0, 0], ["Al", "4g", 0.3216, 0.6784, 0]], "relaxed_in": "r²SCAN", "starting_structure": "a calculated one from the Alexandria database"}, "values": {"filled_shells": {"Sc 3d": {"electrons_per_atom": 1.9, "centre_eV": -0.98, "lower_mark_eV": -3.0, "upper_mark_eV": -0.2}, "Al 3p": {"electrons_per_atom": 2.9, "centre_eV": -1.91, "lower_mark_eV": -3.6, "upper_mark_eV": -0.6}}, "states_at_the_fermi_level_per_eV_per_atom": 0.81, "mean_states_per_eV_per_atom_in_ranges_from_the_fermi_level": {"−1.5 to 0 eV": 0.94, "−0.3 to 0 eV": 1.12, "0 to 0.3 eV": 0.89, "0 to 1.5 eV": 1.03}, "shares_at_the_fermi_level_percent": {"Sc 3d": 80, "Al 3p": 9, "the rest": 12}, "states_at_the_fermi_level_per_eV_per_atom_of_its_element": {"Sc 3d": 0.97, "Al 3p": 0.32}}, "ground_state": {"method": "r²SCAN", "program": "our DFT code", "energy_above_hull_meV_per_atom": 86, "magnetic_order": "ferromagnetic"}, "notes_on_the_results": {"notes": ["Within 1.5 eV of the Fermi level the density of states, per eV and atom and averaged over about 0.1 eV, is highest (1.34) at −0.30 eV. Within 1.5 eV of the Fermi level it is lowest (0.70) at the lower end of that range.", "The remaining notes are on the crystal's structure and ground state.", "DFT often gives a metal weak moments that the real one lacks, so this one's may not be real."]}, "run_times": {"this_property": ["Our DFT code, r²SCAN single point with density of states (18 atoms, 128 k-points, 735-point k-mesh for the density of states, spin-polarised): 82 s on 16 vCPUs (AMD EPYC)."]}}